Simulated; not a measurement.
{"formula": "EuBi2O4I", "space_group": "P4/mmm", "property": "magnetic ground state among collinear orders", "method": {"name": "r²SCAN", "program": "dft", "known_error": "On compounds whose moments are Eu's in our tests, it told rightly whether a magnet has a net moment or is an antiferromagnet in 40 of 65, gave a net moment to 25 of the 51 antiferromagnets, and gave moments to all 6 that have no magnetic order. Its competing phases and elements may have used one too. Put on one zero, their energies agreed within 0.13 meV per atom in nine of ten, but about one magnetic run in fifty ended in another state."}, "notes": ["The moments are spins alone, and a site's is that within a sphere whose radius is about 0.4 of its atom's shortest bond.", "The values with spin–orbit coupling rest on a further run, with no atom moved and the spins started along c. All the others leave it out.", "r²SCAN puts Eu's filled 4f levels too high, which narrows the gap of a compound of divalent Eu or closes it, and its volume can be 5% too small. It also binds trivalent Eu too weakly, by about 0.6 eV for each Eu atom beyond its usual error, in our test against measurement.", "The ground state's two gaps alone don't show whether spin–orbit coupling has inverted the bands.", "Beside the open 4f shell of trivalent Ce, Eu or Yb, the gap in r²SCAN usually opens at the 4f levels, and was 4 to 8 times too narrow in our tests on five oxides.", "With spin–orbit coupling a gap in r²SCAN is usually too narrow, unless the bands are inverted, so it needn't be nearer the real one than the gap without."], "caution": "Some of these results are doubtful; see the notes after them.", "structure": {"cell": {"a": 3.944, "c": 9.708}, "sites": [["Eu", "1a", 0, 0, 0], ["Bi", "2h", 0.5, 0.5, 0.2568], ["O", "4i", 0, 0.5, 0.1462], ["I", "1b", 0, 0, 0.5]], "relaxed_in": "r²SCAN", "starting_structure": "a measured one from the Crystallography Open Database"}, "values": {"magnetic_order": "antiferromagnetic", "kind_of_order_is_decided_in_this_method": true, "net_moment_μB_per_formula_unit": 0.0, "site_moments_μB": {"Eu": [6.01, -6.01], "O": [0.03, -0.03, 0.0]}, "with_spin_orbit": {"sizes_of_spin_moments_μB": {"Eu": 5.98}}, "without_it_on_the_same_k_points": {"sizes_of_spin_moments_μB": {"Eu": 6.01}}, "list_of_orders": [{"order": "the ground state's order (spins opposed in half of the Eu–Eu pairs at 3.94 Å and none at 9.71 Å)", "energy_meV_per_magnetic_atom": -2.9}, {"order": "spins opposed in half of the Eu–Eu pairs at 3.94 Å and all at 9.71 Å", "energy_meV_per_magnetic_atom": -2.9}, {"order": "spins opposed in all of the Eu–Eu pairs at 3.94 Å and all at 9.71 Å", "energy_meV_per_magnetic_atom": -2.9}, {"order": "spins opposed in all of the Eu–Eu pairs at 3.94 Å and none at 9.71 Å", "energy_meV_per_magnetic_atom": -2.8}, {"order": "parallel spins", "energy_meV_per_magnetic_atom": 0}]}, "ground_state": {"method": "r²SCAN", "program": "dft", "energy_above_hull_meV_per_atom": 0}, "notes_on_the_results": {"notes": ["By their coarse meshes of k-points, the list's energies can be several meV off.", "Its Eu has a moment of about 6 μB, which marks it as trivalent, or nearly so. The real trivalent ion has no moment in its ground state, since its orbital moment, which is left out here, cancels its spin. r²SCAN also puts its one empty majority-spin 4f level at or just above the Fermi level, which closes any real gap or makes it far too narrow.", "Spins are opposed in half of the Eu–Eu pairs at 3.94 Å and in all at 5.58 Å. The spins form alternating (100) layers, 3.9 Å apart.", "This is the lowest state found from six collinear starts. The list's distances and energies, per Eu, are from rougher runs with fewer k-points, on the structure relaxed from parallel spins. With the full k-points, and relaxed only where that promised a gain, this state lies 2.9 meV per Eu below parallel spins. Relaxing this order promised next to no gain, so its structure is the one to which the parallel start relaxed. The list leaves out further states, from +0.1 up."]}}